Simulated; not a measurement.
{"formula": "Al2HfO5", "space_group": "Cmcm", "property": "elastic stiffness", "method": {"name": "r²SCAN, from the stresses under strains of about 1% with the atoms relaxed, at 0 K", "program": "dft", "known_error": "In our tests of r²SCAN on semiconductors and insulators without moments, the bulk modulus was typically 6% from the measured one (167 crystals), and the shear modulus 4%, mostly too high (57)."}, "notes": ["The constants are the independent ones, in Voigt's notation, with x along a and y in the plane of a and b.", "The first three moduli are a polycrystal's, as Hill's means of Reuss's and Voigt's bounds, and they give the sound speeds and the Debye temperature. The hydrostatic bulk modulus is a single crystal's, in the limit of zero pressure. The minimum conductivity is Cahill's estimate of what vibrations alone would carry in the same solid fully disordered, at high temperature, and isn't the crystal's.", "An elastically stable crystal can still have unstable vibrations.", "The values leave out spin–orbit coupling.", "The remaining notes are on the crystal's structure and ground state.", "The gap in r²SCAN is typically 20 to 30% too narrow, by our tests."], "values": {"bulk_modulus_GPa": 178, "shear_modulus_GPa": 85.1, "young_modulus_GPa": 220, "poisson_ratio": 0.29, "elastically_stable": true, "elastic_constants_GPa": {"C11": 304, "C12": 137, "C13": 140, "C22": 334, "C23": 98.7, "C33": 235, "C44": 88.3, "C55": 117, "C66": 66.9}, "density_g_per_cm3": 5.87, "hydrostatic_bulk_modulus_GPa": 175, "bulk_modulus_bounds_GPa": [175, 180], "shear_modulus_bounds_GPa": [82.5, 87.7], "universal_anisotropy_index": 0.34, "bulk_over_shear_modulus": 2.09, "young_moduli_along_x_y_z_GPa": [200, 265, 166], "linear_compressibilities_along_x_y_z_per_TPa": [1.25, 1.64, 2.82], "longitudinal_sound_speed_km_per_s": 7.04, "transverse_sound_speed_km_per_s": 3.81, "mean_sound_speed_km_per_s": 4.25, "debye_temperature_K": 568, "minimum_lattice_thermal_conductivity_W_per_m_K": 1.6}, "structure": {"cell": {"a": 3.634, "b": 9.515, "c": 10.216}, "sites": [["Al", "8f", 0, 0.1368, 0.0474], ["Hf", "4c", 0, 0.8119, 0.25], ["O", "4c", 0, 0.2224, 0.25], ["O", "8f", 0, 0.0403, 0.6127], ["O", "8f", 0, 0.3102, 0.5618]], "relaxed_in": "r²SCAN", "starting_structure": "a calculated one from the Materials Project"}, "ground_state": {"method": "r²SCAN", "program": "dft", "energy_above_hull_meV_per_atom": 96, "magnetic_order": "none"}, "run_times": {"this_property": ["r²SCAN relaxation in a fixed cell for the elastic constants, 7 runs (16 atoms, 108 k-points): from 6 s (1 step) to 17 s (6 steps) on 16 vCPUs (AMD EPYC), summing to 92 s."]}}